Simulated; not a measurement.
{"fragment": "Al(acac)(CH3)2", "formula": "AlC7H13O2", "abbreviations": {"acac": "acetylacetonate, C5H7O2"}, "face": "Rh(100)", "about": "Part of a network of reactions for the thermal atomic layer deposition of Rh on itself. The slab was cut from the crystal at rev-vdW-DF2's lattice (a = 3.811 Å), and is 7.6 Å thick, with its lowest 60% of atoms held. In rev-vdW-DF2 its surface energy is 14% above that of the lowest face that was tried, (111). In rev-vdW-DF2's tests of this slab with Cl, CO and an adatom, a finer k-mesh than the energies' moved an energy of adsorption by up to 0.01 eV (0.6%), a wider cell (where the site was the same) by 0.007 eV (0.4%), and more held layers by 0.02 eV (1.1%), where the percentages are of those energies' mean size.", "method": "Plane-wave PAW DFT. rev-vdW-DF2 made the structures and vibrations, from starts that learned potentials proposed, and r²SCAN+rVV10, optB88-vdW and RPBE are single points on those structures. optB88-vdW is close kin to rev-vdW-DF2, so their agreement shows little, and RPBE has no dispersion, so it binds large fragments too weakly. A star marks what is adsorbed. Each fragment is alone in its cell on a clean face, where a film that grows is crowded and rough. Energies are electronic, with no zero-point energy unless they say so. The slab is Rh125, with its lowest 75 atoms held, in a cell of 1.82 nm² by 25 Å, with a dipole correction. Its k-mesh is 2×2 shifted for structures and 3×3 shifted for energies, which are extrapolated from a Gaussian smearing of 0.2 eV. Each energy had a search for lower electronic states. rev-vdW-DF2's also tested for a magnet, and the other methods have spin only where it found one. Free molecules and solids were relaxed in rev-vdW-DF2 too, in cells and meshes of their own, and each method has one cutoff for them and the slab. Atoms count as bonded within 1.22 times the sum of their covalent radii plus 0.1 Å, and hollows of different stacking aren't told apart. Wavenumbers are with the slab held still, so by the reduced mass the stretch of a bond to one of its atoms is too low, by up to about half where that atom is much the lighter.", "search": "The learned potential PET-MAD relaxed 112 starts, which were made by docking it at random sites. It then tried 96 changes to the lowest. Another learned potential relaxed 144 more starts. DFT relaxed 2 of the proposed structures.", "known_errors": ["Against 9 binding energies of H, O and small molecules on Ru, Rh and Ir, derived from measurements, the mean absolute error was 0.33 eV (29% of the mean size) in rev-vdW-DF2, 0.49 (43%) in r²SCAN+rVV10, 0.33 (29%) in optB88-vdW and 0.29 (25%) in RPBE. In rev-vdW-DF2, all of them were too strong. RPBE's error is mostly that of NH₃ and two alkanes, which it binds too weakly or not at all. In rev-vdW-DF2, 7 differences between them of over 0.2 eV (0.61 on average) were 25% off, and 100% had the right sign. So rev-vdW-DF2 missed our pass mark (0.2 eV and 25%, with differences under 50% off and 85% right in sign). Trends between faces are barely tested. No measured case had a halogen, a precursor or a large ligand, or was on Mo or a compound.", "In all 26 whole reactions that were checked against tabulated enthalpies (of metal halides, carbonyls and RuO₄), all four methods put the way from the gaseous precursor to the film too far uphill, by a mean 1.6 to 1.9 eV a molecule (47% to 57% of the mean size). Their spread doesn't show this error, and how it's shared among the steps is unknown.", "A random 75 early fragments were searched again, about three times as hard and from another seed. In rev-vdW-DF2 that found a state over 0.1 eV lower (3% of a mean formation energy) in 6 of them, by at most 0.8 eV. The larger ones among them had had about 50 to 65 starts on PET-MAD, where later ones have 112."], "first_starts_that_became_something_else_on_PET-MAD": {"Al(acac)(CH3)* + CH3*": 67, "Al(CH3C(O)CC(CH3)O)(CH3)2* + H*": 5, "Al(CH3C(O)CC(CH3)O)(CH3)* + CH3* + H*": 4, "Al(acac)* + 2 CH3*": 3}, "adsorption_energy_eV": {"reaction": "Al(acac)(CH3)2(g) → Al(acac)(CH3)2*", "rev-vdW-DF2": -2.38, "r²SCAN+rVV10": -2.98, "optB88-vdW": -2.4, "RPBE": 0.12, "range": "3.10 eV, 157% of their mean size (0.60 eV without RPBE)", "signs": "differ, but only by RPBE's"}, "formation_energy_eV": {"reaction": "Al(solid) + 7 CH4(g) + 2 H2O(g) → Al(acac)(CH3)2* + 9.5 H2(g)", "rev-vdW-DF2": 2.29, "r²SCAN+rVV10": 2.39, "optB88-vdW": 1.91, "RPBE": 5.91, "range": "4.00 eV, 128% of their mean size (0.48 eV without RPBE)", "signs": "agree"}, "desorption": {"about": "Whole, by detailed balance with an ideal gas, assuming that every collision sticks with no barrier, on 15 sites a nm². It may react sooner. The adsorbate's atoms vibrate harmonically on a rigid slab, with imaginary modes and those under 50 cm⁻¹ raised to that, which understates the entropy of what is loosely bound.", "°C": [200, 300, 400], "rev-vdW-DF2_zero_point_change_on_adsorbing_eV": -0.06, "free_energy_of_adsorption_at_10_Pa_eV": {"rev-vdW-DF2": [-0.83, -0.49, -0.16], "r²SCAN+rVV10": [-1.43, -1.09, -0.76], "optB88-vdW": [-0.85, -0.51, -0.18]}, "log10_rate_constant_per_s": {"rev-vdW-DF2": [-5.0, -0.6, 2.5], "r²SCAN+rVV10": [-11.4, -5.9, -2.0], "optB88-vdW": [-5.3, -0.8, 2.4], "range": [6.4, 5.3, 4.5]}, "unbound_at_this_structure_or_too_weakly_bound_for_a_rate_in": ["RPBE"]}, "in_rev-vdW-DF2": {"bonded": "C to 1 Rh (×2); O to 1 Rh (×2); C to 2 Rh", "bonds_to_the_slab_Å": {"C14–Rh(s)": [2.11], "O15–Rh(s)": [2.14], "C16–Rh(s)": [2.4, 2.4], "C18–Rh(s)": [2.11], "O23–Rh(s)": [2.14]}, "own_bonds_Å": {"Al1–C2": 1.97, "Al1–C6": 1.97, "C10–C14": 1.51, "Al1–O15": 1.86, "C14–O15": 1.4, "C14–C16": 1.46, "C16–C18": 1.46, "C18–C19": 1.51, "Al1–O23": 1.86, "C18–O23": 1.4}, "bader_charge_e": -0.48, "bader_charges_e": {"Al1": 2.39, "C2": -0.7, "C6": -0.69, "C10": 0.03, "C14": 0.45, "O15": -1.21, "C16": -0.12, "C18": 0.45, "C19": 0.03, "O23": -1.21}, "work_function_eV": {"clean": 5.37, "with_it": 4.87}, "d_band_centre_of_the_bonded_atoms_when_clean_eV": -1.69, "largest_move_of_a_slab_atom_Å": 0.1, "wavenumbers_cm-1": "58 68 81 98 113 131 155 158 175 180 191 230 236 240 245 269 277 299 368 404 415 496 509 545 552 565 588 597 655 663 672 690 797 815 858 935 981 989 1001 1052 1115 1150 1186 1194 1208 1321 1341 1343 1368 1369 1397 1398 1406 1407 1416 1417 2709 2751 2885 2885 2924 2942 2942 2973 2993 2994 3018 3019 3062", "poses_and_their_eV_above_it_on_the_structures_mesh": [["C to 1 Rh (×2); O to 1 Rh (×2); C to 2 Rh", 0.0], ["Al to 4 Rh; C to 1 Rh (×4); O to 1 Rh (×2); C to 2 Rh", 0.02]], "structure_Å": "Al1 0.00 0.00 3.10; C2 0.00 -0.73 4.92; H3 -0.89 -0.39 5.48; H4 0.00 -1.83 4.96; H5 0.88 -0.39 5.48; C6 0.00 1.94 2.77; H7 0.91 2.24 2.19; H8 -0.91 2.24 2.19; H9 0.00 2.58 3.67; C10 -2.42 -2.84 2.90; H11 -2.32 -2.52 3.95; H12 -3.40 -2.48 2.53; H13 -2.41 -3.94 2.85; C14 -1.31 -2.23 2.09; O15 -1.34 -0.84 2.11; C16 0.00 -2.89 2.07; H17 0.00 -3.92 2.43; C18 1.30 -2.23 2.09; C19 2.42 -2.85 2.90; H20 2.32 -2.53 3.96; H21 2.40 -3.94 2.85; H22 3.40 -2.48 2.54; O23 1.34 -0.84 2.11; Rh(s) -1.37 -2.92 0.09; Rh(s) -1.39 -0.21 0.06; Rh(s) 1.37 -2.92 0.10; Rh(s) 1.39 -0.21 0.06"}, "run_times": ["a search for a fragment's poses with the learned potential PET-MAD (148 atoms): 3,028 s on 16 vCPUs (Intel Xeon).", "relaxations with a learned potential, and not DFT (148 atoms): 39 s on one shared H100.", "rev-vdW-DF2 relaxation of a slab, 3 runs (125 to 148 atoms): 209 to 472 s each on 16 vCPUs (AMD EPYC, Intel Xeon).", "a run of the DFT code that needed more memory, 3 runs (125 to 148 atoms): 270 to 912 s each on 16 vCPUs (AMD EPYC, Intel Xeon).", "rev-vdW-DF2 single point on a slab, with a search for lower electronic states, 3 runs (125 to 148 atoms): 538 to 1,073 s each on 32 vCPUs (AMD EPYC, Intel Xeon).", "r²SCAN+rVV10 single point on a slab, with a search for lower electronic states, 2 runs (125 to 148 atoms): 561 to 605 s each on 16 vCPUs (Intel Xeon).", "optB88-vdW single point on a slab, with a search for lower electronic states, 2 runs (125 to 148 atoms): 151 to 268 s each on 16 vCPUs (AMD EPYC).", "RPBE single point on a slab, with a search for lower electronic states, 2 runs (125 to 148 atoms): 179 to 285 s each on 16 vCPUs (Intel Xeon).", "rev-vdW-DF2 single point on a slab, with a search for lower electronic states (125 atoms): 210 s on 16 vCPUs (Intel Xeon).", "rev-vdW-DF2 force constants of an adsorbate by finite differences in the DFT code, 4 runs (148 atoms): 2,203 to 4,966 s each on 16 vCPUs (Intel Xeon)."]}